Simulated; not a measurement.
{"formula": "La3Mg2Zn", "space_group": "P4/mmm", "property": "plasma frequency and Fermi velocity", "method": {"name": "r²SCAN", "program": "The DFT code and BoltzTraP2 26.3.1", "known_error": "In our tests on 28 metals, its plasma frequencies missed the measured ones by 13% in the median and were mostly too high, most of all in the magnets Fe and FeSn, at 1.7 and 2.6 times the measured."}, "notes": ["BoltzTraP2 interpolated the bands from 300 irreducible k-points. The sums over the Fermi surface are at 300 K, without spin–orbit coupling. The plasma frequency is Drude's, unscreened. All electrons are taken to have one mean free path λ, which isn't calculated. Correlations that make electrons heavier are left out."], "values": {"plasma_frequency_eV": 2.98, "rms_fermi_velocity_1e5_m_per_s": 3.24, "resistivity_times_mean_free_path_1e-16_ohm_m2": 20.8, "lowest_plasma_frequency_eV": 2.9, "highest_plasma_frequency_eV": 3.01, "resistivity_times_mean_free_path_along_best_axis_1e-16_ohm_m2": 19.7, "resistivity_times_mean_free_path_along_worst_axis_1e-16_ohm_m2": 23.5}, "structure": {"cell": {"a": 3.867, "c": 11.924}, "sites": [["La", "1a", 0, 0, 0], ["La", "2g", 0, 0, 0.3557], ["Mg", "2h", 0.5, 0.5, 0.1739], ["Zn", "1d", 0.5, 0.5, 0.5]], "relaxed_in": "r²SCAN", "starting_structure": "a calculated one from the Alexandria database"}, "ground_state": {"method": "r²SCAN", "program": "dft", "energy_above_hull_meV_per_atom": 3, "magnetic_order": "none"}, "notes_on_the_results": {"notes": ["The plasma frequency is 3.01 eV in the ab plane and 2.90 along c, with a root mean square of 2.98. On their own k-mesh, these sums have 0.96 states per eV and atom at the Fermi level.", "The resistivity times λ is 19.7 × 10⁻¹⁶ Ω m² in the ab plane and 23.5 along c, with a harmonic mean of 20.8."]}, "run_times": {"this_property": ["r²SCAN single point with band energies, 2 runs (6 atoms, 256 k-points): 13 s (bands at 56 k-points) and 15 s (bands at 126 k-points) on 4 vCPUs (AMD EPYC).", "r²SCAN single point with band energies, 3 runs (6 atoms, 256 k-points): from 6 s (bands at 300 k-points) to 10 s (bands at 320 k-points) on 16 vCPUs (AMD EPYC), summing to 25 s.", "BoltzTraP2, band interpolation and Boltzmann transport, 3 runs (6 atoms): from 5 s (6 bands, 56 irreducible k-points) to 5 s (7 bands, 300 irreducible k-points) on 4 vCPUs (AMD EPYC), summing to 15 s.", "Together these used 9.5 vCPU-minutes."]}}